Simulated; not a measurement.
{"formula": "Gd2B4O9", "space_group": "P-1", "property": "electronic permittivity and Born charges", "method": {"name": "HSE06 perturbation theory, with the ions held, on the structure from r²SCAN, in its magnetic order", "program": "dft", "known_error": "In our tests of HSE06 on 15 magnetic insulators, beside four in which it gave no value or didn't finish, the electronic permittivity was typically 6% from the measured one, and no crystal's mean error was much over 10%, except in two compounds of Eu, whose values were 20 and 51% too high."}, "notes": ["The indices and the reflectance, at normal incidence, hold well below the gap and above the vibrations, and the polarisability is by Clausius and Mossotti's relation. A single permittivity is a mean over directions, and the single index and the reflectance follow from the mean electronic permittivity. The principal indices are listed lowest first, and the birefringence is their spread.", "Tensors have x along a and y in the plane of a and b, and a Born tensor is that of the atom at its site's listed position, with a row for each direction of the field. An element's sites are numbered in the structure's order.", "The structure's stability wasn't tested in HSE06.", "The remaining notes are on the crystal's structure and ground state.", "The measured crystal that matches it was made under high pressure, and may be only metastable at normal pressure.", "The gap in r²SCAN is typically 20 to 30% too narrow, by our tests.", "r²SCAN can choose the wrong magnetic order, or give one to a crystal that really has none."], "caution": "The crystal's structure or ground state is in some doubt; see the notes after the results.", "values": {"electronic_permittivity": 3.36, "refractive_index": 1.83, "principal_refractive_indices": [1.809, 1.839, 1.849], "birefringence": 0.04, "reflectance_below_the_gap": 0.086, "electronic_polarisability_Å3_per_formula_unit": 14.9, "electronic_permittivity_tensor": [[3.37, -0.02, -0.02], [-0.02, 3.33, -0.06], [-0.02, -0.06, 3.37]], "born_charges_e": [{"site": "Gd1", "mean": 3.87, "tensor": [[3.57, 0.01, -0.02], [0.02, 4.0, -0.04], [-0.07, 0, 4.05]]}, {"site": "Gd2", "mean": 3.97, "tensor": [[4.28, -0.11, 0.15], [-0.1, 3.83, -0.08], [0.15, -0.12, 3.79]]}, {"site": "B1", "mean": 2.4, "tensor": [[2.45, 0.1, -0.32], [0.03, 2.27, 0.1], [-0.19, 0.02, 2.5]]}, {"site": "B2", "mean": 2.48, "tensor": [[2.44, 0.04, -0.14], [-0.18, 2.59, -0.09], [-0.02, -0.22, 2.42]]}, {"site": "B3", "mean": 2.53, "tensor": [[2.21, -0.01, 0.14], [0.06, 2.49, -0.19], [0.06, -0.1, 2.89]]}, {"site": "B4", "mean": 2.4, "tensor": [[3.01, -0.32, -0.56], [-0.1, 2.11, -0.77], [-0.41, -0.72, 2.07]]}, {"site": "O1", "mean": -1.94, "tensor": [[-2.2, -0.05, 0.42], [0.01, -1.67, -0.1], [0.36, -0.13, -1.96]]}, {"site": "O2", "mean": -1.9, "tensor": [[-1.72, 0.29, 0], [0.36, -2.0, -0.64], [0.02, -0.54, -1.99]]}, {"site": "O3", "mean": -2.13, "tensor": [[-2.25, -0.06, 0.26], [-0.08, -2.04, -0.04], [0.2, -0.08, -2.11]]}, {"site": "O4", "mean": -1.92, "tensor": [[-1.75, -0.08, 0.15], [-0.05, -1.61, 0.27], [0.05, 0.26, -2.4]]}, {"site": "O5", "mean": -1.84, "tensor": [[-1.29, 0.29, -0.32], [0.36, -2.16, 0.13], [-0.32, 0.13, -2.08]]}, {"site": "O6", "mean": -2.12, "tensor": [[-2.25, -0.34, 0.12], [-0.36, -2.03, 0.27], [0.18, 0.33, -2.09]]}, {"site": "O7", "mean": -1.88, "tensor": [[-2.63, -0.33, 0.43], [-0.42, -1.62, 0.2], [0.26, 0.18, -1.4]]}, {"site": "O8", "mean": -1.91, "tensor": [[-2.05, 0.66, -0.37], [0.53, -1.96, 0.51], [-0.35, 0.53, -1.73]]}, {"site": "O9", "mean": -1.99, "tensor": [[-1.81, -0.11, 0.07], [-0.09, -2.2, 0.48], [0.1, 0.46, -1.95]]}]}, "structure": {"cell": {"a": 6.2, "b": 6.482, "c": 7.522, "alpha": 102.28, "beta": 97.06, "gamma": 102.55}, "sites": [["Gd", "2i", 0.0475, 0.0917, 0.2847], ["Gd", "2i", 0.3868, 0.6774, 0.3586], ["B", "2i", 0.1264, 0.3566, 0.6527], ["B", "2i", 0.1617, 0.6786, 0.9256], ["B", "2i", 0.2296, 0.3345, 0.981], ["B", "2i", 0.4949, 0.1487, 0.188], ["O", "2i", 0.0051, 0.7855, 0.0177], ["O", "2i", 0.0412, 0.5359, 0.7485], ["O", "2i", 0.0768, 0.8159, 0.4425], ["O", "2i", 0.2615, 0.2642, 0.7908], ["O", "2i", 0.2728, 0.5691, 0.0388], ["O", "2i", 0.2787, 0.4062, 0.5255], ["O", "2i", 0.3135, 0.864, 0.8805], ["O", "2i", 0.3604, 0.2818, 0.1401], ["O", "2i", 0.4337, 0.0482, 0.3226]], "relaxed_in": "r²SCAN", "starting_structure": "a measured one from the Crystallography Open Database"}, "ground_state": {"method": "r²SCAN", "program": "dft", "energy_above_hull_meV_per_atom": 0, "magnetic_order": "antiferromagnetic", "kind_of_order_is_decided_in_this_method": false}, "notes_on_the_results": {"notes": ["The remaining notes are on the crystal's structure and ground state.", "The magnetic order is undecided, since the lowest states are too close to rank with confidence.", "The gap depends on the order: in r²SCAN and on the same k-points, another state, with a net moment of 7.0 μB per formula unit, has a gap that is 0.05 eV narrower."]}, "run_times": {"this_property": ["HSE06 single point (30 atoms, 12 k-points, spin-polarised): 50 s on 16 vCPUs (AMD EPYC).", "HSE06 DFPT permittivity and Born charges with their ground state (30 atoms, 12 k-points, further k-points of its own for the field's response, spin-polarised): 12 min on 16 vCPUs (AMD EPYC).", "Together these used 3.4 vCPU-hours."]}}